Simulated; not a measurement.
{"formula": "MnNi9Cu2", "space_group": "P4/mmm", "property": "magnetocrystalline anisotropy and orbital moments", "method": {"name": "r²SCAN with spin–orbit coupling, in the projected form, by second variation, summed by tetrahedra", "program": "dft", "known_error": "On 20 ferromagnetic metals in our tests, given their measured structures and orders, it had the measured easy direction for 16 and the anisotropy constant within a factor of two for 10, but another order can reverse its sign. r²SCAN has no unique form for spins that can tilt. On 60 random magnets with small cells, in the DFT code but with smearing, older PAW data and coarser k-meshes, the spin–orbit part in its multicollinear form, which we trust less, differed from the projected form's by a median of 21%, and had the other sign for 6. In the projected form, second variation came within 10% of self-consistent runs for 56 of the 58 of those that had both."}, "notes": ["The anisotropy is for 0 K, and includes the dipolar energy. We haven't tested the orbital moments against measurements.", "An element's sites are numbered as they come in the structure.", "The remaining notes are on the crystal's structure and ground state.", "r²SCAN can give a metal moments that are too large, or that the real one lacks, and can choose the wrong order."], "caution": "Some of these results are doubtful; see the notes after them.", "values": {"anisotropy_constant_MJ_per_m3": -0.032, "anisotropy_energy_meV_per_magnetic_atom": -0.0026, "easy_plane_at_right_angles_to": "c", "direction_is_clear_of_the_k_point_error": false, "spin_magnetisation_T": 0.82, "orbital_moments_μB": {"spins along c": {"Mn": 0.013, "Ni1": 0.037, "Ni2": 0.042, "Ni3": 0.053, "Ni4": 0.039, "Cu": 0.005}, "spins along a": {"Mn": 0.014, "Ni1": 0.036, "Ni2": 0.043, "Ni3": 0.043, "Ni4": 0.041, "Cu": 0.004}}}, "structure": {"cell": {"a": 3.514, "c": 10.547}, "sites": [["Mn", "1a", 0, 0, 0], ["Ni", "1c", 0.5, 0.5, 0], ["Ni", "2e", 0, 0.5, 0.5], ["Ni", "2h", 0.5, 0.5, 0.3345], ["Ni", "4i", 0, 0.5, 0.1698], ["Cu", "2g", 0, 0, 0.3357]], "relaxed_in": "r²SCAN", "starting_structure": "a calculated one from the Alexandria database"}, "ground_state": {"method": "r²SCAN", "program": "dft", "energy_above_hull_meV_per_atom": 38, "magnetic_order": "ferromagnetic"}, "notes_on_the_results": {"notes": ["Spin–orbit coupling is added to the collinear state by second variation. In r²SCAN the spin moments within atomic spheres are Mn 3.52, Ni1 0.77, Ni2 0.59, Ni3 0.64, Ni4 0.70, Cu 0.04 μB. The magnetic atoms are taken to be those of Mn, Ni1, Ni2, Ni3 and Ni4.", "The spins come out lying in the plane at right angles to c. Along c they cost 0.0026 meV per magnetic atom more, so K = −0.0319 MJ/m³, to within about 0.0344 from the k-points and how they are summed. K is too near its error, so which direction is easier isn't settled.", "In meV per magnetic atom, the energy along a less that along c is made of +0.0044 from spin–orbit coupling in second variation with smearing, +0.0010 from removing the smearing and −0.0079 from the dipolar fields between the atoms (without a sample's shape). Half the change in each element's spin–orbit energy is Mn −0.0029, Ni +0.0062, Cu +0.0010. That splits what two elements cause together equally between them, and would add up to the first part if second order were exact.", "Orbital moments are means over a site's atoms, projected on orthogonalised (Löwdin) atomic orbitals, in second variation, and positive where parallel to the atom's spin.", "The anisotropy field 2|K|/M would be 0.098 T, but no field, magnetic hardness or energy product is given as a value, since K's sign isn't settled.", "The dipolar part is summed over the spin density of the run without spin–orbit coupling. It leaves out each atom's field on itself, taking an atom to be all the points that lie nearest to it.", "In its projected form, r²SCAN sees the spin density only along the direction that is being tested, so a tilt of the spins away from that direction has no exchange field.", "The finest k-mesh has 2,304 points. The directions' energies are summed on it by tetrahedra, which have no smearing but converge more slowly with the k-mesh. The density, the spin and orbital moments and the elements' shares have a Gaussian smearing of 0.1 eV. The PAW data and the cutoff, of 528 eV, are the defaults of the DFT code."]}, "run_times": {"this_property": ["r²SCAN single point (12 atoms, 288 k-points, spin-polarised): 21 s on 4 vCPUs (Intel Xeon).", "NumPy and SciPy, dipolar sum over the spin density: 5 s on 4 vCPUs (Intel Xeon).", "r²SCAN single point with force-theorem magnetic anisotropy, continued from the converged state (12 atoms, 288 k-points, 2,304-point k-mesh for the non-self-consistent bands, spin-polarised): 3.7 min on 4 vCPUs (Intel Xeon).", "Together these used 17 vCPU-minutes."]}}